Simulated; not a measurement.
{"formula": "Y6Pd2Ag", "space_group": "Immm", "property": "Bader charges", "method": {"name": "r²SCAN, with Bader's analysis of the density", "program": "our DFT code", "known_error": "In our tests on over 100 crystals, our DFT code's and VASP's mean charges of an element differed by 0.01 e in the median, and by about 0.3 e at most, in perchlorates, where our DFT code's match a calculation with all the electrons."}, "notes": ["Sites are numbered by element in the order of the structure's list, and are given only where an element's atoms differ by 0.05 e or more.", "A Bader charge is not an oxidation state: in a salt it's usually smaller, and in an alloy it also counts how the atoms share the space.", "Our own script averages the atoms' charges, and gives any maximum of the density on a bond between two like atoms of a non-metal or metalloid to those atoms.", "Electrons between the atoms, as in an electride, count as an atom's unless the density has a maximum there."], "structure": {"cell": {"a": 9.47, "b": 9.743, "c": 10.259}, "sites": [["Y", "8l", 0, 0.31, 0.2391], ["Y", "8m", 0.1992, 0, 0.1705], ["Y", "8n", 0.2852, 0.321, 0], ["Pd", "4g", 0, 0.1579, 0], ["Pd", "4i", 0, 0, 0.3674], ["Ag", "2b", 0, 0.5, 0.5], ["Ag", "2d", 0.5, 0, 0.5]], "relaxed_in": "r²SCAN", "starting_structure": "a calculated one from the Alexandria database"}, "values": {"mean_charges_e": {"Y": 1.13, "Pd": -2.18, "Ag": -2.41}, "charges_of_unlike_sites_e": {"Y1": 0.85, "Y2": 1.24, "Y3": 1.3, "Pd1": -2.13, "Pd2": -2.23, "Ag1": -2.66, "Ag2": -2.16}, "mean_basin_volumes_Å3": {"Y": 22.1, "Pd": 31.8, "Ag": 40.6}}, "ground_state": {"method": "r²SCAN", "program": "our DFT code", "energy_above_hull_meV_per_atom": 20, "magnetic_order": "none"}, "run_times": {"this_property": ["Our DFT code, r²SCAN single point with Bader charges (18 atoms, 192 k-points): 15 s on 16 vCPUs (AMD EPYC)."]}}